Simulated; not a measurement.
{"formula": "Ca3InAl", "space_group": "Cmcm", "property": "relaxed structure and formation energy", "method": {"name": "r²SCAN", "program": "dft", "known_error": "On alloys and other crystals with few anions or none in our tests, it missed measured formation enthalpies by 0.05 eV per atom and volumes by 1.5% on average. Its competing phases and elements may have used any of our builds. Put on one zero, their energies agreed within 0.13 meV per atom in nine of ten, but about one magnetic run in fifty ended in another state."}, "notes": ["A learned potential took the relaxation's first steps, and DFT finished it. No distortion of lower symmetry was looked for, except any that an order of spins or orbitals brings, so the crystal may be unstable against one.", "The hull is built from a list of measured and predicted phases of these elements, in the same method. Most of those were relaxed by a learned potential and then loosely by DFT, which in a few left the potential's cell as it was.", "The states at the Fermi level are averaged over about 0.1 eV.", "A label such as Ca1 counts that element's sites, in the structure's order.", "The formation energy is relative to fcc Ca, tetragonal In and fcc Al.", "Our list of phases has no other structure of this formula, so none was compared."], "values": {"formation_energy_eV_per_atom": -0.323, "energy_above_hull_meV_per_atom": 89, "cohesive_energy_eV_per_atom": 2.77, "band_gap_eV": 0.0, "states_at_fermi_level_per_eV_per_atom": 0.46, "unenhanced_sommerfeld_coefficient_mJ_per_K2_per_mol_of_atoms": 1.08, "density_g_per_cm3": 2.89, "volume_Å3_per_atom": 30.14, "magnetic_order": "none", "dimensions_of_bonding": 3, "is_polar": false, "nearest_neighbours_Å": {"Ca–Al": 3.24, "Ca–In": 3.24}, "neighbours": {"Ca1": "2 Al at 3.24 Å, 2 In at 3.25 Å and 9 Ca at 3.75 to 4.07 Å", "Ca2": "4 In at 3.29 Å, 4 Al (2 at 3.29 and 2 at 3.30 Å) and 6 Ca (4 at 3.75 and 2 at 3.81 Å)", "Ca3": "2 Al at 3.24 Å, 2 In at 3.24 Å and 9 Ca (4 at 3.75, 1 at 3.81 and 4 at 4.07 Å)", "In": "8 Ca (2 at 3.24, 2 at 3.25 and 4 at 3.29 Å)", "Al": "8 Ca (4 at 3.24, 2 at 3.29 and 2 at 3.30 Å)"}, "shortest_distances_of_other_pairs_Å": {"In–Al": 3.75}, "lowest_mixture_of_other_formulas": [{"formula": "Ca8In3", "space_group": "P-1", "share_of_atoms": 0.55, "formation_energy_eV_per_atom": -0.423, "structure_is_from": "the Materials Project"}, {"formula": "CaAl2", "space_group": "Fd-3m", "share_of_atoms": 0.3, "formation_energy_eV_per_atom": -0.363, "structure_is_from": "the Materials Project"}, {"formula": "Ca2In", "space_group": "Pnma", "share_of_atoms": 0.15, "formation_energy_eV_per_atom": -0.468, "structure_is_from": "the Materials Project"}], "energy_above_that_mixture_meV_per_atom": 89}, "structure": {"cell": {"a": 5.316, "b": 21.379, "c": 5.303}, "sites": [["Ca", "4c", 0, 0.0718, 0.25], ["Ca", "4c", 0, 0.2499, 0.25], ["Ca", "4c", 0, 0.4279, 0.25], ["In", "4c", 0, 0.6593, 0.25], ["Al", "4c", 0, 0.8412, 0.25]], "relaxed_in": "r²SCAN", "before_relaxation": {"source": "a calculated one from the Alexandria database", "space_group": "Cmcm", "cell": {"a": 5.361, "b": 20.96, "c": 5.362}, "sites": [["Ca", "4c", 0, 0.0701, 0.25], ["Ca", "4c", 0, 0.2499, 0.25], ["Ca", "4c", 0, 0.4296, 0.25], ["In", "4c", 0, 0.6575, 0.25], ["Al", "4c", 0, 0.8431, 0.25]]}}, "notes_on_the_results": {"notes": ["No moments survive from a start with parallel spins."]}, "run_times": {"relaxation_and_ground_state": ["The learned potential PET-MAD, first guess at the structure, which DFT may not use (10 atoms): 17 s on 4 vCPUs (AMD EPYC).", "r²SCAN single point, 3 runs (10 atoms): from 9 s (100 k-points, light settings) to 18 s (100 k-points, spin-polarised, light settings) on 4 vCPUs (AMD EPYC), summing to 44 s.", "r²SCAN relaxation, 2 runs (10 atoms): 12 s (128 k-points, 6 steps) and 15 s (320 k-points, 5 steps) on 16 vCPUs (AMD EPYC).", "r²SCAN single point with band energies (10 atoms, 144 k-points, bands at 150 k-points): 13 s on 16 vCPUs (AMD EPYC).", "Together these used 15 vCPU-minutes."]}}